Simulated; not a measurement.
{"formula": "SrSnS2F", "space_group": "P4/nmm", "property": "band gap", "method": {"name": "HSE06, without phonons or spin–orbit coupling, but for the values that name the coupling", "program": "dft", "known_error": "In our tests HSE06 closed several narrow gaps, of up to 0.3 eV, and an optical one of 0.75 eV. A zero can also be false where the real crystal has a lower symmetry."}, "notes": ["The calculation keeps the crystal's symmetry, so it could miss a gap that needs orbitals or charges to order, or atoms to pair."], "structure": {"origin_choice": 2, "cell": {"a": 3.918, "c": 13.925}, "sites": [["Sr", "2c", 0.25, 0.25, 0.1066], ["Sn", "2c", 0.25, 0.25, 0.6264], ["S", "2c", 0.25, 0.25, 0.3997], ["S", "2c", 0.25, 0.25, 0.7994], ["F", "2a", 0.75, 0.25, 0]], "relaxed_in": "r²SCAN", "starting_structure": "a calculated one from the Alexandria database"}, "values": {"band_gap_eV": 0.0, "band_gap_with_spin_orbit_eV": 0.0}, "ground_state": {"method": "r²SCAN", "program": "dft", "energy_above_hull_meV_per_atom": 81, "band_gap_eV": 0.0, "band_gap_with_spin_orbit_eV": 0.0, "magnetic_order": "none"}, "notes_on_the_results": {"notes": ["When HSE06 is made self-consistent with spin–orbit coupling, there is still no gap."]}, "run_times": {"this_property": ["HSE06 single point with band energies (10 atoms, 98 k-points, bands at 7 k-points): 21 s on 16 vCPUs (AMD EPYC).", "r²SCAN+SOC single point with band energies (10 atoms, 144 k-points, with a search for the band edges over many further k-points): 13 s on 16 vCPUs (AMD EPYC).", "HSE06+SOC single point with band energies (10 atoms, 98 k-points, bands at 2 k-points): 69 s on 32 vCPUs (AMD EPYC).", "Together these used 46 vCPU-minutes."]}}